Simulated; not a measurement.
{"step": "Cu(iPr-amd)* → Cu(CH3CH(CH2)NC(CH3)NCH(CH3)CH3)* + H*", "abbreviations": {"iPr-amd": "N,N'-diisopropylacetamidinate, C8H17N2"}, "face": "θ-CuAl₂(001)", "about": "Part of a network of reactions for the thermal atomic layer deposition of CuAl2 on itself. The slab was cut from the crystal at rev-vdW-DF2's lattice (a = 6.044, c = 4.870 Å), and is 7.1 Å thick, with its lowest 55% of atoms held and Al outermost. In rev-vdW-DF2 it had the lowest surface energy of 29 endings of 9 low-index faces that aren't polar, each in its smallest cell, at chemical potentials midway between those of the film's equilibria with its two neighbouring solids. In rev-vdW-DF2's tests of this slab with Cl, CO and an adatom, a finer k-mesh than the energies' moved an energy of adsorption by up to 0.07 eV (5.8%), a wider cell (where the site was the same) by 0.02 eV (1.8%), and more held layers by 0.10 eV (8.0%), where the percentages are of those energies' mean size. The film is taken to be this form of the crystal, though it may grow in another, or be amorphous.", "method": "Plane-wave PAW DFT in our DFT code. rev-vdW-DF2 made the structures and vibrations, from starts that learned potentials proposed, and r²SCAN+rVV10, optB88-vdW and RPBE are single points on those structures. optB88-vdW is close kin to rev-vdW-DF2, so their agreement shows little, and RPBE has no dispersion, so it binds large fragments too weakly. A star marks what is adsorbed. Each fragment is alone in its cell on a clean face, where a film that grows is crowded and rough. Energies are electronic, with no zero-point energy unless they say so. The slab is Al80Cu30, with its lowest 60 atoms held, in a cell of 1.83 nm² by 25 Å, with a dipole correction. Its k-mesh is 2×2 shifted for structures and 3×3 for energies, which are extrapolated from a Gaussian smearing of 0.2 eV. Each energy had a search for lower electronic states. rev-vdW-DF2's also tested for a magnet, and the other methods have spin only where it found one. Wavenumbers are with the slab held still, so by the reduced mass the stretch of a bond to one of its atoms is too low, by up to about half where that atom is much the lighter. Reactants and products are each at their lowest found, and apart, from runs that aren't among those timed here. For a metal complex that any cycle doses, a whole silane, H2, O2, O3 and N2O, that is only among the forms in which it lands from the gas. Free molecules and solids were relaxed in rev-vdW-DF2 too, in cells and meshes of their own, and each method has one cutoff for them and the slab. Atoms count as bonded within 1.22 times the sum of their covalent radii plus 0.1 Å, and hollows of different stacking aren't told apart.", "search": "The learned potential PET-MAD began 18 scans and 40 guesses with the bonds half made, and refined the lowest, which it also tried at 24 other places. Another learned potential climbed from 32 copies of the lowest tops. DFT tried 4 of the lowest paths, and a lower one may exist. Moves between sites and conformers are taken to be faster than the step. One calculator jumped between all these structures, which is the likely cause of any warning on its trajectory's energy.", "known_errors": ["Against 15 barriers of small molecules on Ru, Rh, Ir and NiAl, derived from measurements (three are those of functionals that match molecular beams, one of them RPBE), the mean absolute error was 0.41 eV (46% of the mean size) in rev-vdW-DF2, 0.50 (55%) in r²SCAN+rVV10, 0.35 (39%) in optB88-vdW and 0.16 (18%) in RPBE. On average rev-vdW-DF2 put the 7 from the gas 0.56 eV (77%) too low, the 5 splittings on the surface 0.29 eV (31%) too low and the 3 recombinations 0.28 eV (22%) too high. In rev-vdW-DF2, 29 differences between them of over 0.2 eV (0.87 on average) were 58% off, and 86% had the right sign. So rev-vdW-DF2 missed our pass mark (0.2 eV and 25%, with differences under 50% off and 85% right in sign). RPBE met it. Trends between faces are barely tested. No measured case had a halogen, a precursor or a large ligand, or was on Mo or a silicide.", "In all 26 whole reactions that were checked against tabulated enthalpies (of metal halides, carbonyls and RuO₄), all four methods put the way from the gaseous precursor to the film too far uphill, by a mean 1.6 to 1.9 eV a molecule (47% to 57% of the mean size). Their spread doesn't show this error, and how it's shared among the steps is unknown.", "A random 162 steps were searched again on PET-MAD alone, about three times as hard and from another seed. In rev-vdW-DF2 its top was over 0.1 eV lower (about 14% of a typical barrier) in 24, and that much higher in 11. Only 10 of the lower ones were converged saddles that lead to the products, and those were at most 0.5 eV lower.", "As a test of the program alone, VASP made r²SCAN+rVV10 single points on the same structures for 1099 steps of smaller fragments without spin. Its barriers differed from our DFT code's by a mean 0.004 eV (0.6% of their mean size), and by at most 0.03."], "outcome": "The top is a saddle that was converged on DFT's forces, with a negative curvature along its mode. DFT relaxations from its two sides gave the structures before and after it. Those could stop at 0.05 eV/Å, so either may be a shelf and no true minimum.", "top_above_the_reactants_eV": {"rev-vdW-DF2": 1.45, "r²SCAN+rVV10": 1.47, "optB88-vdW": 1.51, "RPBE": 1.59, "range": "0.14 eV, 9% of their mean size (0.06 eV without RPBE)"}, "top_above_the_free_molecule_eV": {"rev-vdW-DF2": -2.87, "r²SCAN+rVV10": -3.21, "optB88-vdW": -2.92, "RPBE": -1.28, "range": "1.93 eV, 75% of their mean size (0.34 eV without RPBE)", "signs": "agree"}, "reaction_energy_eV": {"rev-vdW-DF2": 0.21, "r²SCAN+rVV10": 0.29, "optB88-vdW": 0.12, "RPBE": 0.29, "range": "0.17 eV, 75% of their mean size (0.17 eV without RPBE)", "signs": "agree"}, "rates": {"about": "By transition-state theory, at kT/h over the highest in free energy of the top and the two sides, with no tunnelling, diffusion or count of equivalent paths. Where two fragments meet, a constant is per site, and is to be multiplied by both coverages. The adsorbate's atoms vibrate harmonically on a rigid slab, with imaginary modes and those under 50 cm⁻¹ raised to that, which understates the entropy of what is loosely bound.", "°C": [200, 300, 400], "forward": {"rev-vdW-DF2_zero_point_change_to_the_top_eV": -0.19, "rev-vdW-DF2_prefactor_over_the_top_at_300_°C_per_s": "9.4e+11", "log10_rate_constant_per_s": {"rev-vdW-DF2": [-1.5, 0.9, 2.6], "r²SCAN+rVV10": [-1.6, 0.8, 2.5], "optB88-vdW": [-2.1, 0.4, 2.2], "RPBE": [-2.9, -0.3, 1.6], "range": [1.4, 1.2, 1.0], "range_without_RPBE": [0.6, 0.5, 0.4]}}, "backward": {"rev-vdW-DF2_zero_point_change_to_the_top_eV": -0.04, "rev-vdW-DF2_prefactor_over_the_top_at_300_°C_per_s": "5.7e+12", "log10_rate_constant_per_s": {"rev-vdW-DF2": [-0.1, 2.2, 3.8], "r²SCAN+rVV10": [0.6, 2.8, 4.3], "optB88-vdW": [-1.6, 0.9, 2.7], "RPBE": [-0.7, 1.7, 3.4], "range": [2.2, 1.9, 1.6], "range_without_RPBE": [2.2, 1.9, 1.6]}}, "from_the_gas": {"about": "Of an ideal gas that is trapped at every collision, and then either leaves or takes this step, on 15 sites a nm².", "collisions_per_site_and_s_at_10_Pa": [5600.0, 5100.0, 4700.0], "log10_chance_per_collision": {"rev-vdW-DF2": [0.0, 0.0, 0.0], "r²SCAN+rVV10": [0.0, 0.0, 0.0], "optB88-vdW": [0.0, 0.0, 0.0], "RPBE": [0.0, 0.0, 0.0], "range": [0.0, 0.0, 0.0], "range_without_RPBE": [0.0, 0.0, 0.0]}}}, "in_rev-vdW-DF2": {"apart": {"Cu(iPr-amd)*": "Cu to 4 Al and 1 Cu; N to 1 Al", "Cu(CH3CH(CH2)NC(CH3)NCH(CH3)CH3)*": "Cu to 4 Al and 1 Cu; C to 1 Al; N to 1 Al", "H*": "H to 1 Al"}, "along_the_path": {"before": {"eV_against_the_top_on_the_structures_mesh": -1.23, "parting_C25–H27_Å": 1.1, "bonded": "Cu to 4 Al and 1 Cu; N to 1 Al"}, "top": {"eV_against_the_top_on_the_structures_mesh": 0.0, "parting_C25–H27_Å": 1.51, "bonded": "Cu to 4 Al and 1 Cu; N to 1 Al; C to 1 Al; H to 2 Al"}, "after": {"eV_against_the_top_on_the_structures_mesh": -1.23, "parting_C25–H27_Å": 2.77, "bonded": "Cu to 4 Al and 1 Cu; N to 1 Al; C to 1 Al; H to 2 Al"}}, "at_the_top": {"bonds_to_the_slab_Å": {"Cu1–Cu(s)": [2.32], "Cu1–Al(s)": [2.51, 2.54, 2.58, 2.59], "N18–Al(s)": [1.97], "C25–Al(s)": [2.26], "H27–Al(s)": [1.97, 1.98]}, "own_bonds_Å": {"C2–C6": 1.52, "Cu1–N7": 1.91, "C6–N7": 1.33, "N7–C8": 1.48, "C8–C10": 1.53, "C8–C14": 1.53, "C6–N18": 1.35, "N18–C19": 1.49, "C19–C21": 1.53, "C19–C25": 1.53}, "bader_charge_e": -2.17, "bader_charges_e": {"Cu1": -0.53, "C2": 0.01, "C6": 1.01, "N7": -1.12, "C8": 0.36, "C10": 0.01, "C14": 0.02, "N18": -1.33, "C19": 0.35, "C21": 0.01, "C25": -0.44}, "work_function_eV": {"clean": 4.06, "with_it": 3.38}, "d_band_centre_of_the_bonded_atoms_when_clean_eV": -3.81, "largest_move_of_a_slab_atom_Å": 0.72, "wavenumbers_cm-1": "1294i 35 63 76 81 95 113 121 141 154 163 173 186 210 227 231 255 273 284 341 355 402 416 450 469 493 550 575 613 650 807 820 828 867 899 913 926 949 998 1005 1017 1047 1079 1108 1111 1125 1142 1160 1219 1296 1304 1315 1331 1339 1342 1351 1361 1365 1403 1417 1423 1424 1426 1432 1439 1446 1468 1491 2877 2913 2919 2923 2927 2945 2953 2956 2981 2987 2994 3004 3007 3013 3028 3084", "structure_Å": "Cu1 0.00 0.00 1.27; C2 0.54 2.05 4.94; H3 0.77 3.11 5.06; H4 -0.49 1.90 5.31; H5 1.21 1.48 5.59; C6 0.64 1.60 3.49; N7 0.04 0.49 3.11; C8 -0.75 -0.32 4.07; H9 -0.39 -0.11 5.09; C10 -2.23 0.03 3.98; H11 -2.41 1.10 4.17; H12 -2.61 -0.20 2.97; H13 -2.82 -0.55 4.71; C14 -0.51 -1.81 3.83; H15 -0.89 -2.12 2.84; H16 -1.03 -2.40 4.60; H17 0.57 -2.05 3.87; N18 1.34 2.35 2.60; C19 2.26 3.39 3.13; H20 2.52 3.11 4.17; C21 1.59 4.77 3.18; H22 0.65 4.75 3.74; H23 1.34 5.11 2.16; H24 2.26 5.52 3.63; C25 3.58 3.41 2.36; H26 4.10 4.37 2.54; H27 3.34 2.45 1.21; H28 4.28 2.63 2.73; Cu(s) 0.16 0.16 -1.04; Al(s) -1.67 1.57 0.04; Al(s) 1.32 2.07 0.64; Al(s) -1.37 -1.68 0.00; Al(s) 1.90 -1.28 0.09; Al(s) 3.72 4.12 0.22; Al(s) 3.81 1.09 -0.12"}}, "notes": ["Whatever has over nine atoms other than H is in a wider cell than the rest. Each energy is taken against its own cell's clean slab."], "run_times": ["a search for a fragment's poses with the learned potential PET-MAD (138 atoms): 2,123 s on 16 vCPUs (Intel Xeon).", "a search for a step's saddles with the learned potential PET-MAD (138 atoms): 2,933 s on 16 vCPUs (Intel Xeon).", "rev-vdW-DF2 search for a saddle and its ends in our DFT code, with the learned potential PET-MAD choosing the steps, 2 runs (138 atoms): 1,258 to 1,547 s each on 16 vCPUs (AMD EPYC, Intel Xeon).", "rev-vdW-DF2 relaxation of a slab in our DFT code (110 atoms): 31 s on 16 vCPUs (AMD EPYC).", "rev-vdW-DF2 single point on a slab in our DFT code, with a search for lower electronic states, 3 runs (110 to 138 atoms): 31 to 497 s each on 16 vCPUs (AMD EPYC, Intel Xeon).", "r²SCAN+rVV10 single point on a slab in our DFT code, with a search for lower electronic states, 2 runs (110 to 138 atoms): 165 to 201 s each on 16 vCPUs (AMD EPYC).", "optB88-vdW single point on a slab in our DFT code, with a search for lower electronic states, 2 runs (110 to 138 atoms): 66 to 72 s each on 16 vCPUs (AMD EPYC).", "RPBE single point on a slab in our DFT code, with a search for lower electronic states, 2 runs (110 to 138 atoms): 41 to 187 s each on 16 vCPUs (AMD EPYC, Intel Xeon).", "searches for saddles and their ends with a learned potential, and not DFT (138 atoms): 22 s on one shared H100.", "rev-vdW-DF2 force constants of an adsorbate by finite differences in our DFT code, 5 runs (138 atoms): 621 to 3,377 s each on 16 vCPUs (AMD EPYC, Intel Xeon)."]}